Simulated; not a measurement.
{"formula": "HgH2F3", "space_group": "P2_1/m", "property": "Bader charges", "method": {"name": "r²SCAN+rVV10, with Bader's analysis of the density", "program": "our DFT code", "known_error": "In our tests on over 100 crystals, our DFT code's and VASP's mean charges of an element differed by 0.01 e in the median, and by about 0.3 e at most, in perchlorates, where our DFT code's match a calculation with all the electrons."}, "notes": ["A Bader charge is not an oxidation state: in a salt it's usually smaller, and in an alloy it also counts how the atoms share the space.", "Our own script averages the atoms' charges, and gives any maximum of the density on a bond between two like atoms of a non-metal or metalloid to those atoms.", "Electrons between the atoms, as in an electride, count as an atom's unless the density has a maximum there.", "The values leave out spin–orbit coupling."], "caution": "The crystal's structure or ground state is in some doubt; see the notes after the results.", "structure": {"cell": {"a": 5.558, "b": 3.308, "c": 7.715, "beta": 96.75}, "sites": [["Hg", "2e", 0.1884, 0.25, 0.0559], ["H", "2e", 0.7197, 0.25, 0.2882], ["H", "2e", 0.7669, 0.25, 0.5609], ["F", "2e", 0.5849, 0.25, 0.1336], ["F", "2e", 0.697, 0.25, 0.6713], ["F", "2e", 0.8495, 0.25, 0.3906]], "relaxed_in": "r²SCAN+rVV10", "starting_structure": "a calculated one from the Alexandria database"}, "values": {"mean_charges_e": {"Hg": 0.76, "H": 0.75, "F": -0.76}, "mean_basin_volumes_Å3": {"Hg": 21.0, "H": 0.9, "F": 15.8}}, "ground_state": {"method": "r²SCAN+rVV10", "program": "our DFT code", "energy_above_hull_meV_per_atom": 34, "magnetic_order": "none"}, "notes_on_the_results": {"notes": ["The remaining notes are on the crystal's structure and ground state.", "The ground state's bands, in r²SCAN+rVV10, touch or overlap only slightly, and that functional can close a real gap."]}, "run_times": {"this_property": ["Our DFT code, r²SCAN+rVV10 single point with Bader charges (12 atoms, 630 k-points): 13 s on 16 vCPUs (Intel Xeon)."]}}